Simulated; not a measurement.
{"series": "Core levels after adsorption of benzotriazole on the close-packed faces of bare metals", "what_changes": "the metal", "about": "These values are gathered from the members' own records, and the series may have further members that aren't given here. A pair of members is compared in the methods that have both. The methods disagree on it if two put it in opposite orders, each by more than any stated margin, and it's otherwise too close to tell if one is within that margin. Signs are counted likewise. A percentage is null where the mean size is within the margin. Agreement between methods doesn't show that they're right.", "quantities": [{"quantity": "N 1s binding energy from the Fermi level, in eV", "methods_and_checks": ["Plane-wave PAW DFT in VASP 6.6.1, as the difference of total energies with and without a core hole, corrected on a surface for the hole's periodic images. Each functional takes the same structure, which r²SCAN+rVV10 in our DFT code relaxed, mostly from a learned potential's proposal. Each element's binding energies are tied to one measured line, so the functionals' agreement on their size shows little, and it's their changes between members that test them. The runs have a frozen core, and on our test molecules r²SCAN's 2p shifts of Al, Si, P and S were on average 6 to 7% larger than all-electron PySCF's, by up to 0.6 eV, and some metals' were off by as large a share or more. A small shift whose initial- and final-state parts nearly cancel can be off by a larger one. A member with unlike atoms of an element gives the sort that its note names. Unless the quantity names an element, that atom can be of another element from one member to the next, as the one that binds comes first. Outside metals each face has its own zero, its vacuum level, so a change of binding energy between faces includes that of their potentials, and spectra wouldn't show it as it stands. Members can differ in their site and coverage, and their own records have the known errors."], "members": [{"member": "bare Co(0001)", "note": "1s of N in benzotriazole, bonded to N and C, and to 2 Co of the surface; its sort is unchecked against measurements", "r²SCAN": 399.56, "RPBE": 399.5, "PBEsol": 399.66}, {"member": "bare Cu(111)", "note": "1s of N in benzotriazole, bonded to 2 N, and to Cu of the surface; its sort is unchecked against measurements", "r²SCAN": 400.03, "RPBE": 399.97, "PBEsol": 400.19}, {"member": "bare Mo(110)", "note": "1s of N in benzotriazole, bonded to C and N, and to 2 Mo of the surface; its sort is unchecked against measurements", "r²SCAN": 399.4, "RPBE": 399.42, "PBEsol": 399.62}, {"member": "bare Ru(0001)", "note": "1s of N in benzotriazole, bonded to N and C, and to 2 Ru of the surface; its sort is unchecked against measurements", "r²SCAN": 398.86, "RPBE": 398.88, "PBEsol": 399.07}, {"member": "bare Rh(111)", "note": "1s of N in benzotriazole, bonded to N and C, and to Rh of the surface; its sort is unchecked against measurements", "r²SCAN": 398.55, "RPBE": 398.58, "PBEsol": 398.76}, {"member": "bare W(110)", "note": "1s of N in benzotriazole, bonded to C and N, and to 2 W of the surface; its sort is unchecked against measurements", "r²SCAN": 399.58, "RPBE": 399.6, "PBEsol": 399.79}, {"member": "bare Ir(111)", "note": "1s of N in benzotriazole, bonded to N and C, and to Ir of the surface; its sort is unchecked against measurements", "r²SCAN": 398.68, "RPBE": 398.72, "PBEsol": 398.9}]}, {"quantity": "shift from free benzotriazole's N bonded to N and C, in eV", "methods_and_checks": ["Plane-wave PAW DFT in VASP 6.6.1, as the difference of total energies with and without a core hole, corrected on a surface for the hole's periodic images. Each functional takes the same structure, which r²SCAN+rVV10 in our DFT code relaxed, mostly from a learned potential's proposal. Each element's binding energies are tied to one measured line, so the functionals' agreement on their size shows little, and it's their changes between members that test them. The runs have a frozen core, and on our test molecules r²SCAN's 2p shifts of Al, Si, P and S were on average 6 to 7% larger than all-electron PySCF's, by up to 0.6 eV, and some metals' were off by as large a share or more. A small shift whose initial- and final-state parts nearly cancel can be off by a larger one. A member with unlike atoms of an element gives the sort that its note names. Unless the quantity names an element, that atom can be of another element from one member to the next, as the one that binds comes first. Outside metals each face has its own zero, its vacuum level, so a change of binding energy between faces includes that of their potentials, and spectra wouldn't show it as it stands. Members can differ in their site and coverage, and their own records have the known errors."], "members": [{"member": "bare Co(0001)", "note": "1s of N in benzotriazole, bonded to N and C, and to 2 Co of the surface; counted from free benzotriazole's N bonded to N and C; its sort is unchecked against measurements", "r²SCAN": -0.61, "RPBE": -0.76, "PBEsol": -0.49}, {"member": "bare Cu(111)", "note": "1s of N in benzotriazole, bonded to N and C, and to Cu of the surface; counted from free benzotriazole's N bonded to N and C; its sort is unchecked against measurements", "r²SCAN": -0.9, "RPBE": -1.06, "PBEsol": -0.78}, {"member": "bare Mo(110)", "note": "1s of N in benzotriazole, bonded to C and N, and to 2 Mo of the surface; counted from free benzotriazole's N bonded to N and C; its sort is unchecked against measurements", "r²SCAN": -1.15, "RPBE": -1.18, "PBEsol": -0.9}, {"member": "bare Ru(0001)", "note": "1s of N in benzotriazole, bonded to N and C, and to 2 Ru of the surface; counted from free benzotriazole's N bonded to N and C; its sort is unchecked against measurements", "r²SCAN": -1.27, "RPBE": -1.3, "PBEsol": -1.02}, {"member": "bare Rh(111)", "note": "1s of N in benzotriazole, bonded to N and C, and to Rh of the surface; counted from free benzotriazole's N bonded to N and C; its sort is unchecked against measurements", "r²SCAN": -1.5, "RPBE": -1.49, "PBEsol": -1.21}, {"member": "bare W(110)", "note": "1s of N in benzotriazole, bonded to C and N, and to 2 W of the surface; counted from free benzotriazole's N bonded to N and C; its sort is unchecked against measurements", "r²SCAN": -0.69, "RPBE": -0.76, "PBEsol": -0.55}, {"member": "bare Ir(111)", "note": "1s of N in benzotriazole, bonded to N and C, and to Ir of the surface; counted from free benzotriazole's N bonded to N and C; its sort is unchecked against measurements", "r²SCAN": -0.94, "RPBE": -0.97, "PBEsol": -0.72}], "agreement": {"margin": 0.1, "all methods": {"on_each_member's_sign": {"agree": 7, "disagree": 0}, "on_each_pair's_order": {"agree": 19, "disagree": 0, "too_close_to_tell": 2}}, "RPBE against r²SCAN": {"on_each_member's_sign": {"agree": 7, "disagree": 0}, "on_each_pair's_order": {"agree": 19, "disagree": 0, "too_close_to_tell": 2}, "mean_difference": -0.0657, "mean_absolute_difference_as_percent_of_the_mean_size": 6.8, "mean_absolute_difference_in_changes_between_members_as_percent_of_their_mean_size": 19.4}, "PBEsol against r²SCAN": {"on_each_member's_sign": {"agree": 7, "disagree": 0}, "on_each_pair's_order": {"agree": 19, "disagree": 0, "too_close_to_tell": 2}, "mean_difference": 0.199, "mean_absolute_difference_as_percent_of_the_mean_size": 19.7, "mean_absolute_difference_in_changes_between_members_as_percent_of_their_mean_size": 21.6}}}, {"quantity": "C 1s binding energy from the Fermi level, in eV", "methods_and_checks": ["Plane-wave PAW DFT in VASP 6.6.1, as the difference of total energies with and without a core hole, corrected on a surface for the hole's periodic images. Each functional takes the same structure, which r²SCAN+rVV10 in our DFT code relaxed, mostly from a learned potential's proposal. Each element's binding energies are tied to one measured line, so the functionals' agreement on their size shows little, and it's their changes between members that test them. The runs have a frozen core, and on our test molecules r²SCAN's 2p shifts of Al, Si, P and S were on average 6 to 7% larger than all-electron PySCF's, by up to 0.6 eV, and some metals' were off by as large a share or more. A small shift whose initial- and final-state parts nearly cancel can be off by a larger one. A member with unlike atoms of an element gives the sort that its note names. Unless the quantity names an element, that atom can be of another element from one member to the next, as the one that binds comes first. Outside metals each face has its own zero, its vacuum level, so a change of binding energy between faces includes that of their potentials, and spectra wouldn't show it as it stands. Members can differ in their site and coverage, and their own records have the known errors."], "members": [{"member": "bare Co(0001)", "note": "1s of C in benzotriazole, bonded to H and 2 C, and to 2 Co of the surface; its sort is unchecked against measurements", "r²SCAN": 284.85, "RPBE": 284.86, "PBEsol": 284.95}, {"member": "bare Cu(111)", "note": "1s of C in benzotriazole, bonded to N and 2 C; the mean of 1 at 285.80 and 1 at 286.27 in r²SCAN; its sort is unchecked against measurements", "r²SCAN": 286.03, "RPBE": 285.93, "PBEsol": 286.05}, {"member": "bare Mo(110)", "note": "1s of C in benzotriazole, bonded to H and 2 C, and to Mo of the surface; the mean of 2 at 284.15 and 2 at 284.64 in r²SCAN; its sort is unchecked against measurements", "r²SCAN": 284.4, "RPBE": 284.39, "PBEsol": 284.5}, {"member": "bare Ru(0001)", "note": "1s of C in benzotriazole, bonded to N and 2 C, and to Ru of the surface; the mean of 1 at 285.36 and 1 at 285.51 in r²SCAN; its sort is unchecked against measurements", "r²SCAN": 285.43, "RPBE": 285.41, "PBEsol": 285.57}, {"member": "bare Rh(111)", "note": "1s of C in benzotriazole, bonded to N and 2 C, and to Rh of the surface; its sort is unchecked against measurements", "r²SCAN": 285.34, "RPBE": 285.32, "PBEsol": 285.46}, {"member": "bare W(110)", "note": "1s of C in benzotriazole, bonded to H and 2 C, and to 2 W of the surface; the mean of 1 at 284.58 and 1 at 284.92 in r²SCAN; its sort is unchecked against measurements", "r²SCAN": 284.75, "RPBE": 284.75, "PBEsol": 284.87}, {"member": "bare Ir(111)", "note": "1s of C in benzotriazole, bonded to N and 2 C, and to Ir of the surface; its sort is unchecked against measurements", "r²SCAN": 285.29, "RPBE": 285.29, "PBEsol": 285.44}]}, {"quantity": "shift from free benzotriazole's C bonded to H and 2 C, in eV", "methods_and_checks": ["Plane-wave PAW DFT in VASP 6.6.1, as the difference of total energies with and without a core hole, corrected on a surface for the hole's periodic images. Each functional takes the same structure, which r²SCAN+rVV10 in our DFT code relaxed, mostly from a learned potential's proposal. Each element's binding energies are tied to one measured line, so the functionals' agreement on their size shows little, and it's their changes between members that test them. The runs have a frozen core, and on our test molecules r²SCAN's 2p shifts of Al, Si, P and S were on average 6 to 7% larger than all-electron PySCF's, by up to 0.6 eV, and some metals' were off by as large a share or more. A small shift whose initial- and final-state parts nearly cancel can be off by a larger one. A member with unlike atoms of an element gives the sort that its note names. Unless the quantity names an element, that atom can be of another element from one member to the next, as the one that binds comes first. Outside metals each face has its own zero, its vacuum level, so a change of binding energy between faces includes that of their potentials, and spectra wouldn't show it as it stands. Members can differ in their site and coverage, and their own records have the known errors."], "members": [{"member": "bare Co(0001)", "note": "1s of C in benzotriazole, bonded to H and 2 C, and to 2 Co of the surface; counted from free benzotriazole's C bonded to H and 2 C (the one at 290.57 eV in r²SCAN, 1.38 and 1.40 Å from its heavy neighbours); its sort is unchecked against measurements", "r²SCAN": -0.7, "RPBE": -0.8, "PBEsol": -0.59}, {"member": "bare Cu(111)", "note": "1s of C in benzotriazole, bonded to H and 2 C; counted from free benzotriazole's C bonded to H and 2 C (the mean of 4 such atoms, at 290.61 eV in r²SCAN, which lie from 290.48 to 290.77); its sort is unchecked against measurements", "r²SCAN": -1.25, "RPBE": -1.43, "PBEsol": -1.21}, {"member": "bare Mo(110)", "note": "1s of C in benzotriazole, bonded to H and 2 C, and to Mo of the surface; the mean of 2 at -1.70 and 2 at -1.32 in r²SCAN; counted from free benzotriazole's C bonded to H and 2 C (the one at 290.48 eV in r²SCAN, 1.38 and 1.41 Å from its heavy neighbours) and free benzotriazole's C bonded to H and 2 C (the mean of 2 such atoms, at 290.59 eV in r²SCAN, which lie from 290.57 to 290.62); its sort is unchecked against measurements. Of its like atoms that share a line, only the one with the hole gives the shift. They differ in the gas, so a step to another member can include a change of atom.", "r²SCAN": -1.51, "RPBE": -1.58, "PBEsol": -1.38}, {"member": "bare Ru(0001)", "note": "1s of C in benzotriazole, bonded to H and 2 C, and to Ru of the surface; counted from free benzotriazole's C bonded to H and 2 C (the one at 290.77 eV in r²SCAN, 1.38 and 1.39 Å from its heavy neighbours); its sort is unchecked against measurements. Of its like atoms that share a line, only the one with the hole gives the shift. They differ in the gas, so a step to another member can include a change of atom.", "r²SCAN": -1.45, "RPBE": -1.48, "PBEsol": -1.28}, {"member": "bare Rh(111)", "note": "1s of C in benzotriazole, bonded to H and 2 C, and to Rh of the surface; counted from free benzotriazole's C bonded to H and 2 C (the one at 290.77 eV in r²SCAN, 1.38 and 1.39 Å from its heavy neighbours); its sort is unchecked against measurements. Of its like atoms that share a line, only the one with the hole gives the shift. They differ in the gas, so a step to another member can include a change of atom.", "r²SCAN": -1.3, "RPBE": -1.31, "PBEsol": -1.1}, {"member": "bare W(110)", "note": "1s of C in benzotriazole, bonded to H and 2 C, and to 2 W of the surface; the mean of 1 at -1.12 and 1 at -0.74 in r²SCAN; counted from free benzotriazole's C bonded to H and 2 C (the one at 290.62 eV in r²SCAN, 1.38 and 1.41 Å from its heavy neighbours) and free benzotriazole's C bonded to H and 2 C (the one at 290.57 eV in r²SCAN, 1.38 and 1.40 Å from its heavy neighbours); its sort is unchecked against measurements", "r²SCAN": -0.93, "RPBE": -1.04, "PBEsol": -0.89}, {"member": "bare Ir(111)", "note": "1s of C in benzotriazole, bonded to H and 2 C, and to Ir of the surface; counted from free benzotriazole's C bonded to H and 2 C (the one at 290.48 eV in r²SCAN, 1.38 and 1.41 Å from its heavy neighbours); its sort is unchecked against measurements. Of its like atoms that share a line, only the one with the hole gives the shift. They differ in the gas, so a step to another member can include a change of atom.", "r²SCAN": -0.54, "RPBE": -0.61, "PBEsol": -0.42}], "agreement": {"margin": 0.1, "all methods": {"on_each_member's_sign": {"agree": 7, "disagree": 0}, "on_each_pair's_order": {"agree": 18, "disagree": 0, "too_close_to_tell": 3}}, "RPBE against r²SCAN": {"on_each_member's_sign": {"agree": 7, "disagree": 0}, "on_each_pair's_order": {"agree": 18, "disagree": 0, "too_close_to_tell": 3}, "mean_difference": -0.0814, "mean_absolute_difference_as_percent_of_the_mean_size": 7.4, "mean_absolute_difference_in_changes_between_members_as_percent_of_their_mean_size": 14.6}, "PBEsol against r²SCAN": {"on_each_member's_sign": {"agree": 7, "disagree": 0}, "on_each_pair's_order": {"agree": 18, "disagree": 0, "too_close_to_tell": 3}, "mean_difference": 0.116, "mean_absolute_difference_as_percent_of_the_mean_size": 10.5, "mean_absolute_difference_in_changes_between_members_as_percent_of_their_mean_size": 15.9}}}, {"quantity": "shift from free benzotriazole's N bonded to 2 N, in eV", "methods_and_checks": ["Plane-wave PAW DFT in VASP 6.6.1, as the difference of total energies with and without a core hole, corrected on a surface for the hole's periodic images. Each functional takes the same structure, which r²SCAN+rVV10 in our DFT code relaxed, mostly from a learned potential's proposal. Each element's binding energies are tied to one measured line, so the functionals' agreement on their size shows little, and it's their changes between members that test them. The runs have a frozen core, and on our test molecules r²SCAN's 2p shifts of Al, Si, P and S were on average 6 to 7% larger than all-electron PySCF's, by up to 0.6 eV, and some metals' were off by as large a share or more. A small shift whose initial- and final-state parts nearly cancel can be off by a larger one. A member with unlike atoms of an element gives the sort that its note names. Unless the quantity names an element, that atom can be of another element from one member to the next, as the one that binds comes first. Outside metals each face has its own zero, its vacuum level, so a change of binding energy between faces includes that of their potentials, and spectra wouldn't show it as it stands. Members can differ in their site and coverage, and their own records have the known errors."], "members": [{"member": "bare Co(0001)", "note": "1s of N in benzotriazole, bonded to 2 N, and to Co of the surface; counted from free benzotriazole's N bonded to 2 N; its sort is unchecked against measurements", "r²SCAN": -1.81, "RPBE": -1.78, "PBEsol": -1.49}, {"member": "bare Cu(111)", "note": "1s of N in benzotriazole, bonded to 2 N, and to Cu of the surface; counted from free benzotriazole's N bonded to 2 N; its sort is unchecked against measurements", "r²SCAN": -1.27, "RPBE": -1.42, "PBEsol": -1.11}, {"member": "bare Mo(110)", "note": "1s of N in benzotriazole, bonded to 2 N, and to Mo of the surface; counted from free benzotriazole's N bonded to 2 N; its sort is unchecked against measurements", "r²SCAN": -2.42, "RPBE": -2.45, "PBEsol": -2.19}, {"member": "bare Ru(0001)", "note": "1s of N in benzotriazole, bonded to 2 N, and to Ru of the surface; counted from free benzotriazole's N bonded to 2 N; its sort is unchecked against measurements", "r²SCAN": -1.9, "RPBE": -1.91, "PBEsol": -1.65}, {"member": "bare Rh(111)", "note": "1s of N in benzotriazole, bonded to 2 N, and to Rh of the surface; counted from free benzotriazole's N bonded to 2 N; its sort is unchecked against measurements", "r²SCAN": -1.87, "RPBE": -1.85, "PBEsol": -1.58}, {"member": "bare W(110)", "note": "1s of N in benzotriazole, bonded to 2 N, and to W of the surface; counted from free benzotriazole's N bonded to 2 N; its sort is unchecked against measurements", "r²SCAN": -2.11, "RPBE": -2.18, "PBEsol": -1.99}, {"member": "bare Ir(111)", "note": "1s of N in benzotriazole, bonded to 2 N, and to Ir of the surface; counted from free benzotriazole's N bonded to 2 N; its sort is unchecked against measurements", "r²SCAN": -1.37, "RPBE": -1.39, "PBEsol": -1.13}], "agreement": {"margin": 0.1, "all methods": {"on_each_member's_sign": {"agree": 7, "disagree": 0}, "on_each_pair's_order": {"agree": 17, "disagree": 0, "too_close_to_tell": 4}}, "RPBE against r²SCAN": {"on_each_member's_sign": {"agree": 7, "disagree": 0}, "on_each_pair's_order": {"agree": 17, "disagree": 0, "too_close_to_tell": 4}, "mean_difference": -0.0329, "mean_absolute_difference_as_percent_of_the_mean_size": 2.6, "mean_absolute_difference_in_changes_between_members_as_percent_of_their_mean_size": 14.7}, "PBEsol against r²SCAN": {"on_each_member's_sign": {"agree": 7, "disagree": 0}, "on_each_pair's_order": {"agree": 17, "disagree": 0, "too_close_to_tell": 4}, "mean_difference": 0.23, "mean_absolute_difference_as_percent_of_the_mean_size": 12.6, "mean_absolute_difference_in_changes_between_members_as_percent_of_their_mean_size": 17.5}}}, {"quantity": "shift from free benzotriazole's C bonded to N and 2 C, in eV", "methods_and_checks": ["Plane-wave PAW DFT in VASP 6.6.1, as the difference of total energies with and without a core hole, corrected on a surface for the hole's periodic images. Each functional takes the same structure, which r²SCAN+rVV10 in our DFT code relaxed, mostly from a learned potential's proposal. Each element's binding energies are tied to one measured line, so the functionals' agreement on their size shows little, and it's their changes between members that test them. The runs have a frozen core, and on our test molecules r²SCAN's 2p shifts of Al, Si, P and S were on average 6 to 7% larger than all-electron PySCF's, by up to 0.6 eV, and some metals' were off by as large a share or more. A small shift whose initial- and final-state parts nearly cancel can be off by a larger one. A member with unlike atoms of an element gives the sort that its note names. Unless the quantity names an element, that atom can be of another element from one member to the next, as the one that binds comes first. Outside metals each face has its own zero, its vacuum level, so a change of binding energy between faces includes that of their potentials, and spectra wouldn't show it as it stands. Members can differ in their site and coverage, and their own records have the known errors."], "members": [{"member": "bare Co(0001)", "note": "1s of C in benzotriazole, bonded to N and 2 C, and to Co of the surface; counted from free benzotriazole's C bonded to N and 2 C (the one at 291.17 eV in r²SCAN, 1.38, 1.40 and 1.41 Å from its heavy neighbours); its sort is unchecked against measurements", "r²SCAN": -0.74, "RPBE": -0.88, "PBEsol": -0.68}, {"member": "bare Cu(111)", "note": "1s of C in benzotriazole, bonded to N and 2 C; the mean of 1 at -0.52 and 1 at -0.67 in r²SCAN; counted from free benzotriazole's C bonded to N and 2 C (the one at 291.17 eV in r²SCAN, 1.38, 1.40 and 1.41 Å from its heavy neighbours) and free benzotriazole's C bonded to N and 2 C (the one at 291.79 eV in r²SCAN, 1.36, 1.39 and 1.41 Å from its heavy neighbours); its sort is unchecked against measurements", "r²SCAN": -0.6, "RPBE": -0.8, "PBEsol": -0.61}, {"member": "bare Mo(110)", "note": "1s of C in benzotriazole, bonded to N and 2 C, and to Mo of the surface; the mean of 1 at -1.12 and 1 at -1.44 in r²SCAN; counted from free benzotriazole's C bonded to N and 2 C (the one at 291.17 eV in r²SCAN, 1.38, 1.40 and 1.41 Å from its heavy neighbours) and free benzotriazole's C bonded to N and 2 C (the one at 291.79 eV in r²SCAN, 1.36, 1.39 and 1.41 Å from its heavy neighbours); its sort is unchecked against measurements", "r²SCAN": -1.28, "RPBE": -1.36, "PBEsol": -1.14}, {"member": "bare Ru(0001)", "note": "1s of C in benzotriazole, bonded to N and 2 C, and to Ru of the surface; the mean of 1 at -0.77 and 1 at -1.23 in r²SCAN; counted from free benzotriazole's C bonded to N and 2 C (the one at 291.17 eV in r²SCAN, 1.38, 1.40 and 1.41 Å from its heavy neighbours) and free benzotriazole's C bonded to N and 2 C (the one at 291.79 eV in r²SCAN, 1.36, 1.39 and 1.41 Å from its heavy neighbours); its sort is unchecked against measurements", "r²SCAN": -1.0, "RPBE": -1.06, "PBEsol": -0.84}, {"member": "bare Rh(111)", "note": "1s of C in benzotriazole, bonded to N and 2 C, and to Rh of the surface; counted from free benzotriazole's C bonded to N and 2 C (the one at 291.17 eV in r²SCAN, 1.38, 1.40 and 1.41 Å from its heavy neighbours); its sort is unchecked against measurements. Of its like atoms that share a line, only the one with the hole gives the shift. They differ in the gas, so a step to another member can include a change of atom.", "r²SCAN": -0.7, "RPBE": -0.75, "PBEsol": -0.53}, {"member": "bare W(110)", "note": "1s of C in benzotriazole, bonded to N and 2 C, and to W of the surface; the mean of 1 at -0.82 and 1 at -1.09 in r²SCAN; counted from free benzotriazole's C bonded to N and 2 C (the one at 291.17 eV in r²SCAN, 1.38, 1.40 and 1.41 Å from its heavy neighbours) and free benzotriazole's C bonded to N and 2 C (the one at 291.79 eV in r²SCAN, 1.36, 1.39 and 1.41 Å from its heavy neighbours); its sort is unchecked against measurements", "r²SCAN": -0.96, "RPBE": -1.07, "PBEsol": -0.92}, {"member": "bare Ir(111)", "note": "1s of C in benzotriazole, bonded to N and 2 C, and to Ir of the surface; counted from free benzotriazole's C bonded to N and 2 C (the one at 291.17 eV in r²SCAN, 1.38, 1.40 and 1.41 Å from its heavy neighbours); its sort is unchecked against measurements. Of its like atoms that share a line, only the one with the hole gives the shift. They differ in the gas, so a step to another member can include a change of atom.", "r²SCAN": -0.32, "RPBE": -0.4, "PBEsol": -0.2}], "agreement": {"margin": 0.1, "all methods": {"on_each_member's_sign": {"agree": 7, "disagree": 0}, "on_each_pair's_order": {"agree": 17, "disagree": 0, "too_close_to_tell": 4}}, "RPBE against r²SCAN": {"on_each_member's_sign": {"agree": 7, "disagree": 0}, "on_each_pair's_order": {"agree": 17, "disagree": 0, "too_close_to_tell": 4}, "mean_difference": -0.103, "mean_absolute_difference_as_percent_of_the_mean_size": 12.9, "mean_absolute_difference_in_changes_between_members_as_percent_of_their_mean_size": 16.2}, "PBEsol against r²SCAN": {"on_each_member's_sign": {"agree": 7, "disagree": 0}, "on_each_pair's_order": {"agree": 17, "disagree": 0, "too_close_to_tell": 4}, "mean_difference": 0.0971, "mean_absolute_difference_as_percent_of_the_mean_size": 12.5, "mean_absolute_difference_in_changes_between_members_as_percent_of_their_mean_size": 21.8}}}, {"quantity": "shift from free benzotriazole's N bonded to H, C and N, in eV", "methods_and_checks": ["Plane-wave PAW DFT in VASP 6.6.1, as the difference of total energies with and without a core hole, corrected on a surface for the hole's periodic images. Each functional takes the same structure, which r²SCAN+rVV10 in our DFT code relaxed, mostly from a learned potential's proposal. Each element's binding energies are tied to one measured line, so the functionals' agreement on their size shows little, and it's their changes between members that test them. The runs have a frozen core, and on our test molecules r²SCAN's 2p shifts of Al, Si, P and S were on average 6 to 7% larger than all-electron PySCF's, by up to 0.6 eV, and some metals' were off by as large a share or more. A small shift whose initial- and final-state parts nearly cancel can be off by a larger one. A member with unlike atoms of an element gives the sort that its note names. Unless the quantity names an element, that atom can be of another element from one member to the next, as the one that binds comes first. Outside metals each face has its own zero, its vacuum level, so a change of binding energy between faces includes that of their potentials, and spectra wouldn't show it as it stands. Members can differ in their site and coverage, and their own records have the known errors."], "members": [{"member": "bare Co(0001)", "note": "1s of N in benzotriazole, bonded to H, C and N; counted from free benzotriazole's N bonded to H, C and N; its sort is unchecked against measurements", "r²SCAN": -1.49, "RPBE": -1.63, "PBEsol": -1.42}, {"member": "bare Cu(111)", "note": "1s of N in benzotriazole, bonded to H, N and C; counted from free benzotriazole's N bonded to H, C and N; its sort is unchecked against measurements", "r²SCAN": -1.03, "RPBE": -1.22, "PBEsol": -1.0}, {"member": "bare Mo(110)", "note": "1s of N in benzotriazole, bonded to H, C and N, and to Mo of the surface; counted from free benzotriazole's N bonded to H, C and N; its sort is unchecked against measurements", "r²SCAN": -1.74, "RPBE": -1.8, "PBEsol": -1.58}, {"member": "bare Ru(0001)", "note": "1s of N in benzotriazole, bonded to H, C and N, and to Ru of the surface; counted from free benzotriazole's N bonded to H, C and N; its sort is unchecked against measurements", "r²SCAN": -1.49, "RPBE": -1.53, "PBEsol": -1.29}, {"member": "bare Rh(111)", "note": "1s of N in benzotriazole, bonded to H, C and N, and to Rh of the surface; counted from free benzotriazole's N bonded to H, C and N; its sort is unchecked against measurements", "r²SCAN": -1.54, "RPBE": -1.56, "PBEsol": -1.31}, {"member": "bare W(110)", "note": "1s of N in benzotriazole, bonded to H, C and N, and to W of the surface; counted from free benzotriazole's N bonded to H, C and N; its sort is unchecked against measurements", "r²SCAN": -1.47, "RPBE": -1.56, "PBEsol": -1.4}, {"member": "bare Ir(111)", "note": "1s of N in benzotriazole, bonded to H, C and N; counted from free benzotriazole's N bonded to H, C and N; its sort is unchecked against measurements", "r²SCAN": -1.8, "RPBE": -1.87, "PBEsol": -1.68}], "agreement": {"margin": 0.1, "all methods": {"on_each_member's_sign": {"agree": 7, "disagree": 0}, "on_each_pair's_order": {"agree": 14, "disagree": 0, "too_close_to_tell": 7}}, "RPBE against r²SCAN": {"on_each_member's_sign": {"agree": 7, "disagree": 0}, "on_each_pair's_order": {"agree": 14, "disagree": 0, "too_close_to_tell": 7}, "mean_difference": -0.0871, "mean_absolute_difference_as_percent_of_the_mean_size": 5.8, "mean_absolute_difference_in_changes_between_members_as_percent_of_their_mean_size": 25.5}, "PBEsol against r²SCAN": {"on_each_member's_sign": {"agree": 7, "disagree": 0}, "on_each_pair's_order": {"agree": 14, "disagree": 0, "too_close_to_tell": 7}, "mean_difference": 0.126, "mean_absolute_difference_as_percent_of_the_mean_size": 8.3, "mean_absolute_difference_in_changes_between_members_as_percent_of_their_mean_size": 32.8}}}, {"quantity": "shift from the substrate's own line, of a surface atom that the species has changed, in eV", "methods_and_checks": ["Plane-wave PAW DFT in VASP 6.6.1, as the difference of total energies with and without a core hole, corrected on a surface for the hole's periodic images. Each functional takes the same structure, which r²SCAN+rVV10 in our DFT code relaxed, mostly from a learned potential's proposal. Each element's binding energies are tied to one measured line, so the functionals' agreement on their size shows little, and it's their changes between members that test them. The runs have a frozen core, and on our test molecules r²SCAN's 2p shifts of Al, Si, P and S were on average 6 to 7% larger than all-electron PySCF's, by up to 0.6 eV, and some metals' were off by as large a share or more. A small shift whose initial- and final-state parts nearly cancel can be off by a larger one. A member with unlike atoms of an element gives the sort that its note names. Unless the quantity names an element, that atom can be of another element from one member to the next, as the one that binds comes first. Outside metals each face has its own zero, its vacuum level, so a change of binding energy between faces includes that of their potentials, and spectra wouldn't show it as it stands. Members can differ in their site and coverage, and their own records have the known errors."], "members": [{"member": "bare Co(0001)", "note": "2p3/2 of surface Co bonded to 9 Co, and to 2 C of the species; its own record has a doubt; its sort is unchecked against measurements", "r²SCAN": -0.12, "RPBE": -0.14, "PBEsol": -0.15}, {"member": "bare Cu(111)", "note": "2p3/2 of surface Cu bonded to 9 Cu, and to N of the species; its sort is unchecked against measurements", "r²SCAN": -0.16, "RPBE": -0.16, "PBEsol": -0.16}, {"member": "bare Mo(110)", "note": "3d5/2 of surface Mo bonded to 10 Mo, and to N of the species; its sort is unchecked against measurements", "r²SCAN": -0.04, "RPBE": -0.07, "PBEsol": -0.06}, {"member": "bare Ru(0001)", "note": "3d5/2 of surface Ru bonded to 9 Ru, and to N of the species; its sort is unchecked against measurements", "r²SCAN": -0.28, "RPBE": -0.27, "PBEsol": -0.24}, {"member": "bare Rh(111)", "note": "3d5/2 of surface Rh bonded to 9 Rh, and to N of the species; its sort is unchecked against measurements", "r²SCAN": -0.26, "RPBE": -0.28, "PBEsol": -0.28}, {"member": "bare W(110)", "note": "4f7/2 of surface W bonded to 10 W, and to N of the species; its sort is unchecked against measurements", "r²SCAN": -0.06, "RPBE": -0.06, "PBEsol": -0.05}, {"member": "bare Ir(111)", "note": "4f7/2 of surface Ir bonded to 9 Ir, and to C of the species; its sort is unchecked against measurements", "r²SCAN": -0.4, "RPBE": -0.39, "PBEsol": -0.39}], "agreement": {"margin": 0.1, "all methods": {"on_each_member's_sign": {"agree": 5, "disagree": 0, "too_close_to_tell": 2}, "on_each_pair's_order": {"agree": 11, "disagree": 0, "too_close_to_tell": 10}}, "RPBE against r²SCAN": {"on_each_member's_sign": {"agree": 5, "disagree": 0, "too_close_to_tell": 2}, "on_each_pair's_order": {"agree": 13, "disagree": 0, "too_close_to_tell": 8}, "mean_difference": -0.00714, "mean_absolute_difference_as_percent_of_the_mean_size": 6.8, "mean_absolute_difference_in_changes_between_members_as_percent_of_their_mean_size": 12.0}, "PBEsol against r²SCAN": {"on_each_member's_sign": {"agree": 5, "disagree": 0, "too_close_to_tell": 2}, "on_each_pair's_order": {"agree": 11, "disagree": 0, "too_close_to_tell": 10}, "mean_difference": -0.00143, "mean_absolute_difference_as_percent_of_the_mean_size": 9.8, "mean_absolute_difference_in_changes_between_members_as_percent_of_their_mean_size": 18.1}}}]}